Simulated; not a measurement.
{"formula": "C13H13N3O6", "space_group": "P-1", "property": "Bader charges", "method": {"name": "r²SCAN+rVV10, with Bader's analysis of the density", "program": "our DFT code", "known_error": "In our tests on over 100 crystals, our DFT code's and VASP's mean charges of an element differed by 0.01 e in the median, and by about 0.3 e at most, in perchlorates, where our DFT code's match a calculation with all the electrons."}, "notes": ["Sites are numbered by element in the order of the structure's list, and are given only where an element's atoms differ by 0.05 e or more.", "A Bader charge is not an oxidation state: in a salt it's usually smaller, and in an alloy it also counts how the atoms share the space.", "Our own script averages the atoms' charges, and gives any maximum of the density on a bond between two like atoms of a non-metal or metalloid to those atoms.", "The remaining notes are on the crystal's structure and ground state.", "In a crystal of molecules, the gap in r²SCAN+rVV10 was typically 35 to 45% narrower than by G₀W₀ in our tests."], "values": {"mean_charges_e": {"C": 0.28, "H": 0.1, "O": -0.73, "N": -0.18}, "charges_of_unlike_sites_e": {"C1": 0.02, "C2": -0.02, "C3": 0.01, "C4": 0.24, "C5": 0.0, "C6": 0.03, "C7": 0.04, "C8": 0.05, "C9": 0.23, "C10": 1.5, "C11": 0.01, "C12": 1.47, "C13": -0.02, "H1": 0.13, "H2": 0.02, "H3": 0.02, "H4": 0.04, "H5": 0.02, "H6": 0.12, "H7": 0.04, "H8": 0.18, "H9": 0.06, "H10": 0.09, "H11": 0.07, "H12": 0.52, "H13": 0.02, "O1": -0.49, "O2": -0.48, "O3": -1.23, "O4": -1.23, "O5": -0.48, "O6": -0.47, "N1": 0.38, "N2": 0.39, "N3": -1.33}, "mean_basin_volumes_Å3": {"C": 8.4, "H": 5.6, "O": 16.7, "N": 9.3}}, "structure": {"cell": {"a": 8.414, "b": 8.625, "c": 10.284, "alpha": 113.36, "beta": 110.14, "gamma": 91.18}, "sites": [["C", "2i", 0.0068, 0.411, 0.1144], ["C", "2i", 0.0161, 0.7539, 0.57], ["C", "2i", 0.051, 0.4644, 0.7867], ["C", "2i", 0.0884, 0.7542, 0.9679], ["C", "2i", 0.1198, 0.1991, 0.5433], ["C", "2i", 0.2037, 0.4979, 0.7686], ["C", "2i", 0.2315, 0.7992, 0.9448], ["C", "2i", 0.269, 0.3482, 0.6737], ["C", "2i", 0.2883, 0.6702, 0.8488], ["C", "2i", 0.3654, 0.4011, 0.5929], ["C", "2i", 0.3857, 0.2798, 0.7843], ["C", "2i", 0.4222, 0.7842, 0.3623], ["C", "2i", 0.4797, 0.1479, 0.7064], ["H", "2i", 0.0257, 0.6633, 0.2771], ["H", "2i", 0.0396, 0.2896, 0.3664], ["H", "2i", 0.0616, 0.1434, 0.5989], ["H", "2i", 0.0799, 0.6542, 0.5152], ["H", "2i", 0.1145, 0.8676, 0.6534], ["H", "2i", 0.1237, 0.4407, 0.1004], ["H", "2i", 0.1775, 0.0986, 0.4803], ["H", "2i", 0.3005, 0.9304, 1.0037], ["H", "2i", 0.3059, 0.2232, 0.8241], ["H", "2i", 0.3888, 0.0324, 0.6141], ["H", "2i", 0.4302, 0.8946, 0.2153], ["H", "2i", 0.431, 0.6279, 0.4726], ["H", "2i", 0.4793, 0.3872, 0.8843], ["O", "2i", 0.0831, 0.158, 0.8932], ["O", "2i", 0.133, 0.0272, 0.1572], ["O", "2i", 0.2849, 0.8224, 0.3681], ["O", "2i", 0.3199, 0.5035, 0.5385], ["O", "2i", 0.4386, 0.3591, 0.1489], ["O", "2i", 0.4638, 0.8657, 0.8343], ["N", "2i", 0.042, 0.8843, 0.0853], ["N", "2i", 0.4493, 0.729, 0.8427], ["N", "2i", 0.5032, 0.3246, 0.5755]], "relaxed_in": "r²SCAN+rVV10", "starting_structure": "a measured one from the Crystallography Open Database"}, "ground_state": {"method": "r²SCAN+rVV10", "program": "our DFT code", "energy_above_hull_meV_per_atom": 383, "magnetic_order": "none"}, "notes_on_the_results": {"notes": ["The basins leave out 2% of the cell, where the density is under 0.001 electrons per bohr³.", "The remaining notes are on the crystal's structure and ground state.", "Its volume ends 7% smaller than in the measured structure from which it began. The calculation leaves out thermal and zero-point expansion."]}, "run_times": {"this_property": ["Our DFT code, r²SCAN+rVV10 single point with Bader charges (70 atoms, 80 k-points): 44 s on 16 vCPUs (AMD EPYC)."]}}